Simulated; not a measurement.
{"formula": "Eu", "space_group": "Im-3m", "property": "relaxed structure and ground state", "method": {"name": "vdW-DF-cx", "program": "VASP 6.6.1", "in_general": "The crystal is relaxed with density functional theory in VASP, a plane-wave PAW code, using vdW-DF-cx, a nonlocal van der Waals functional, with spin. DFT starts from a learned potential's guess (PET-MAD or PET-OMat) where that lies near the starting structure, and from the starting structure too where the guess goes far. A few collinear magnetic orders are tried wherever a moment survives, and the relaxation keeps the starting symmetry unless such an order lowers it. All this is at 0 K, for perfectly ordered crystals, without zero-point energy, spin–orbit coupling or a Hubbard U. VASP gives the energies, forces and stresses, and our own optimiser moves the atoms and the cell, with the stress corrected for the finite cutoff."}, "notes": ["Eu's 4f electrons are in the valence. Functionals often place such levels poorly, and we haven't tested vdW-DF-cx on them."], "caution": "Some of these results are doubtful; see the notes after them.", "values": {"volume_Å3_per_atom": 37.89, "density_g_per_cm3": 6.66, "formation_energy_eV_per_atom": 0.0, "band_gap_eV": 0.0, "magnetic_order": "antiferromagnetic", "net_spin_moment_μB_per_formula_unit": 0.0, "largest_atomic_spin_moment_μB": 7.03}, "structure": {"cell": {"a": 4.232}, "sites": [["Eu", "2a", 0, 0, 0]], "relaxed_in": "vdW-DF-cx", "starting_structure": "a measured one from the Crystallography Open Database", "before_relaxation": {"space_group": "Im-3m", "cell": {"a": 4.551}, "sites": [["Eu", "2a", 0, 0, 0]]}}, "measured": ["Measured at 5 K: a = 4.551 Å (Wyckoff, Crystal Structures, volume 1, 1963; COD 9008534). The relaxed volume is 19.6% smaller."], "notes_on_the_results": {"notes": ["Relaxed Eu: space group Im-3m, 1 atom in the primitive cell, 37.89 Å³ per atom, 6.66 g/cm³", "Neighbours: Eu has 14 Eu (8 at 3.66 and 6 at 4.23 Å).", "Formation energy: 0.000 eV per atom, from bcc Eu (space group Im-3m, antiferromagnetic in vdW-DF-cx).", "Magnetism: antiferromagnetic, with no net moment. Spins are opposed in 1/4 of the Eu–Eu pairs at 3.66 Å and in 1/3 at 4.23 Å. The spins form (110) layers 3.0 Å apart, two up and two down. The moments within atomic spheres, whose radii are about 0.4 of each atom's shortest bond and so grow with it, are Eu ±7.03 μB.", "This is the lowest state found from eight collinear starts. On the structure relaxed from parallel spins, rougher runs with fewer k-points give the states these energies in meV per Eu, by the share of Eu–Eu pairs that are opposed: this order (1/4 at 3.67 Å and 1/3 at 4.23 Å), −14.2; parallel, 0; half at 3.67 Å and 2/3 at 4.23 Å, +13.2; 3/4 at 3.67 Å and 1/3 at 4.23 Å, +25; all at 3.67 Å and none at 4.23 Å, +51. With each relaxed and with the full k-points, this state lies 15.4 meV per Eu below parallel spins. The list leaves out further states, from +26 up.", "By our own fit to the orders' energies, the couplings compete. So a non-collinear order, which this search leaves out, may be lower.", "This order strains the crystal by up to 1.1% and shifts atoms by up to 0.02 Å, which is averaged out in the structure above.", "Band gap (vdW-DF-cx): none, so it is a metal. The density of states at the Fermi level, averaged over about 0.1 eV, is 1.19 per eV per atom."], "on_the_method": {"caveats": ["By our own fit to the orders' energies, the couplings compete. So a non-collinear order, which this search leaves out, may be lower."]}}, "run_times": {"this_calculation": ["The learned potential PET-OMat, first guess at the structure, which DFT may not use (1 atom): 11 s on 4 vCPUs (AMD EPYC).", "VASP, vdW-DF-cx single point, 13 runs (spin-polarised, light settings): from 18 s (1 atom, 10×10×10 k-mesh) to 2.7 min (4 atoms, 432 k-points) on 16 vCPUs (AMD EPYC), summing to 13 min.", "The learned potential PET-OMat, finite-difference Hessian to precondition DFT's relaxation, 6 runs: from 8 s (1 atom) to 10 s (2 atoms) on 4 vCPUs (AMD EPYC), summing to 57 s.", "VASP, vdW-DF-cx relaxation, 7 runs (spin-polarised): from 2.1 min (1 atom, 15×15×15 k-mesh, 3 steps) to 23 min (4 atoms, 1,024 k-points, 6 steps) on 16 vCPUs, summing to 52 min.", "VASP, vdW-DF-cx single point with band energies (4 atoms, 1,024 k-points, bands at 156 k-points, spin-polarised): 6.8 min on 16 vCPUs (AMD EPYC).", "Together these used 19 vCPU-hours."]}}